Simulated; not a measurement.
{"formula": "NiGa2SnO6", "space_group": "R3", "property": "surface energy and band edges", "of": {"face": "(1 0 -1 1)", "terminations": ["O, with Ni at 0.37 Å, O at 0.74 Å and Ga at 1.26 Å beneath it as cut", "O, with Ga at 0.43 Å, O at 0.94 Å and Sn at 1.31 Å beneath it as cut"]}, "method": {"name": "r²SCAN+U (U = 2.4 eV on Ni) on a slab", "program": "dft"}, "notes": ["The cut breaks 12.2 Ga–O (1.93 to 2.14 Å), 8.1 Ni–O (2.06 to 2.11 Å) and 4.1 Sn–O (2.11 Å) bonds per nm², for the two new faces together.", "The slab's two sides differ, so its energy and stress are their means, and any pair of numbers is in the order of the terminations.", "With a U, the d or f electrons at a face may have several states, and no other was sought.", "The slab is bare and stoichiometric. A learned potential (PET-OMat) chose its cut.", "The values leave out spin–orbit coupling.", "The remaining notes are on the crystal's structure and ground state.", "In our tests on oxides of divalent Mn or Ni, the gap in r²SCAN with a U was mostly too narrow, by up to 1.8 eV.", "r²SCAN+U can choose the wrong magnetic order, or give one to a crystal that really has none."], "caution": "Some of these results are doubtful; see the notes after them.", "structure": {"cell": {"a": 5.116, "c": 13.731}, "sites": [["Ni", "3a", 0, 0, 0], ["Ga", "3a", 0, 0, 0.2107], ["Ga", "3a", 0, 0, 0.7065], ["Sn", "3a", 0, 0, 0.4978], ["O", "9b", 0.0384, 0.3548, 0.7702], ["O", "9b", 0.0421, 0.6845, 0.2697]], "relaxed_in": "r²SCAN+U (U = 2.4 eV on Ni)", "starting_structure": "a calculated one from the Alexandria database", "slab": {"atoms": 100, "thickness_A": 21.1, "surface_cell": {"a": 5.12, "b": 9.62, "gamma": 90.0}}}, "values": {"mean_surface_energy_J_per_m2": null, "ionisation_energy_eV": null, "electron_affinity_eV": null}, "ground_state": {"method": "r²SCAN+U", "program": "dft", "energy_above_hull_meV_per_atom": 76, "magnetic_order": "antiferromagnetic"}, "notes_on_the_results": {"notes": ["As cut, the slab has an electric field inside, from a polar cut or from charge that passes between its sides, and it wasn't relaxed. Another termination of this face needn't have one. Such a field tilts a slab's levels, and makes its energy depend on its thickness. So its figures are unreliable, and none is given as a value."], "on_the_method": {"known_error": "None applies, since it gives no value."}}, "run_times": {"this_property": ["The learned potential PET-OMat, first guess at the structure, which DFT may not use (20 atoms): 9 s on 4 vCPUs (AMD EPYC).", "The learned potential PET-OMat, screening and relaxations of candidate slabs, 8 runs: from 12 s (at most 96 atoms) to 5.9 min (at most 200 atoms, 7 faces) on 16 vCPUs, summing to 18 min.", "r²SCAN+U single point, 19 runs (spin-polarised): from 26 s (60 atoms, 16 k-points, cell with vacuum) to 17 min (120 atoms, 44 k-points, cell with vacuum) on 16 vCPUs, summing to 75 min.", "r²SCAN+U single point, 5 runs (20 atoms, spin-polarised): from 51 s (48 k-points) to 94 s (90 k-points) on 4 vCPUs (Intel Xeon), summing to 5.8 min.", "r²SCAN+U single point (180 atoms, 33 k-points, spin-polarised, cell with vacuum): 34 min on 32 vCPUs (Intel Xeon).", "r²SCAN+U relaxation in a fixed cell, 2 runs (4 k-points, spin-polarised, cell with vacuum, 6 steps): 83 s (80 atoms) and 3.3 min (120 atoms) on 16 vCPUs.", "r²SCAN+U single point with band energies (120 atoms, 9 k-points, bands at 17 k-points, spin-polarised, cell with vacuum): 10 min on 16 vCPUs (Intel Xeon).", "r²SCAN+U single point with band energies (20 atoms, 32 k-points, bands at 1 k-point, spin-polarised): 22 s on 4 vCPUs (Intel Xeon).", "HSE06 single point with band energies (20 atoms, 32 k-points, bands at 2 k-points, spin-polarised): 87 s on 16 vCPUs (AMD EPYC).", "HSE06 single point (80 atoms, 4 k-points, spin-polarised, cell with vacuum): 3.8 min on 16 vCPUs (AMD EPYC).", "Together these used 49 vCPU-hours.", "These runs were for 7 cuts of its faces together."]}}